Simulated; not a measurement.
{"formula": "AgAuBr4", "space_group": "C2/c", "property": "relaxed structure and formation energy", "method": {"name": "r²SCAN+rVV10", "program": "dft", "known_error": "On layered crystals in our tests, it missed measured formation enthalpies by 0.08 eV per atom and volumes by 1.9% on average. Its competing phases and elements may have used any of our builds. Put on one zero, their energies agreed within 0.13 meV per atom in nine of ten, but about one magnetic run in fifty ended in another state."}, "notes": ["A learned potential took the relaxation's first steps, and DFT finished it. No distortion of lower symmetry was looked for, except any that an order of spins or orbitals brings, so the crystal may be unstable against one.", "The values with spin–orbit coupling rest on a further run, with no atom moved. All the others leave it out.", "The hull is built from a list of measured and predicted phases of these elements, in the same method. Most of those were relaxed by a learned potential and then loosely by DFT, which in a few left the potential's cell as it was.", "In our tests the cohesive energies of 22 transition metals missed by 0.4 eV per atom on average, and a compound carries its elements' errors in proportion.", "A label such as Br1 counts that element's sites, in the structure's order.", "The formation energy is relative to fcc Ag, fcc Au and solid Br₂.", "r²SCAN+rVV10 puts Cu's and Ag's filled d levels too high, so such a compound's gap is typically 1 to 2 eV too narrow, and can close."], "caution": "Some of these results are doubtful; see the notes after them.", "structure": {"cell": {"a": 15.937, "b": 4.142, "c": 12.123, "beta": 123.81}, "sites": [["Ag", "4e", 0, 0.2249, 0.25], ["Au", "4c", 0.25, 0.25, 0], ["Br", "8f", 0.0824, 0.2007, 0.9644], ["Br", "8f", 0.177, 0.431, 0.2952]], "relaxed_in": "r²SCAN+rVV10", "before_relaxation": {"source": "a calculated one from the Open Quantum Materials Database", "space_group": "C2/c", "cell": {"a": 16.323, "b": 4.554, "c": 12.464, "beta": 125.18}, "sites": [["Ag", "4e", 0, 0.2466, 0.25], ["Au", "4c", 0.25, 0.25, 0], ["Br", "8f", 0.0818, 0.1781, 0.9545], ["Br", "8f", 0.1771, 0.4336, 0.3026]]}}, "values": {"formation_energy_eV_per_atom": -0.293, "energy_above_hull_meV_per_atom": 0, "cohesive_energy_eV_per_atom": 2.44, "band_gap_eV": 0.56, "gap_is_direct": false, "least_direct_gap_eV": 0.82, "density_g_per_cm3": 6.24, "volume_Å3_per_atom": 27.7, "magnetic_order": "none", "formation_energy_with_spin_orbit_eV_per_atom": -0.292, "band_gap_with_spin_orbit_eV": 0.58, "least_direct_gap_with_spin_orbit_eV": 0.81, "dimensions_of_bonding": 2, "is_polar": false, "nearest_neighbours_Å": {"Au–Br": 2.46, "Ag–Br": 2.7}, "neighbours": {"Ag": "6 Br (2 at 2.70, 2 at 2.79 and 2 at 3.22 Å) [AgBr₆ octahedron, uneven bonds, angles 72 to 107°]", "Au": "4 Br (2 at 2.46 and 2 at 2.47 Å) [AuBr₄ square]", "Br1": "1 Au at 2.47 Å and 2 Ag at 2.79 and 3.22 Å", "Br2": "1 Au at 2.46 Å and 1 Ag at 2.70 Å (Au–Br–Ag 103°)"}, "shortest_distances_of_other_pairs_Å": {"Ag–Au": 3.94}, "lowest_mixture_of_other_formulas": [{"formula": "AuBr3", "space_group": "P2_1/c", "share_of_atoms": 0.622, "formation_energy_eV_per_atom": -0.172, "structure_is_from": "the Materials Project"}, {"formula": "Ag5Br6", "space_group": "C2/m", "share_of_atoms": 0.367, "formation_energy_eV_per_atom": -0.418, "structure_is_from": "Alexandria"}, {"formula": "Au", "share_of_atoms": 0.011}], "energy_above_that_mixture_meV_per_atom": -33}, "notes_on_the_results": {"notes": ["With a gap as narrow as this crystal's, r²SCAN+rVV10 can put the wrong valley lowest, as it does in Ge.", "Through its 6 Br, Ag shares edges with 2 Ag and 2 Au, and corners with 2 Au. Through its 4 Br, Au shares edges with 2 Ag, and corners with 2 Ag.", "The strongest bonds, judged by their lengths, form layers, and the shortest contact between those is Br–Br at 3.54 Å.", "Another structure of this formula, one built by analogy with a form of AgAuCl₄, in space group C2/c too, is level with the crystal, and has nearly the same volume.", "No lower state came from starting with parallel or opposed spins.", "The band gap is indirect, from a point near k = (1, 0.2, 0) to Γ. The least direct gap lies at Γ. Here k is in the reciprocal axes of the conventional cell."]}, "run_times": {"relaxation_and_ground_state": ["The learned potential PET-MAD, first guess at the structure, which DFT may not use (12 atoms): 14 s on 4 vCPUs (AMD EPYC).", "r²SCAN+rVV10 single point, 4 runs (12 atoms): from 12 s (40 k-points, light settings) to 28 s (36 k-points, spin-polarised) on 4 vCPUs (Intel Xeon), summing to 82 s.", "r²SCAN+rVV10 single point (12 atoms, 160 k-points): 12 s on 16 vCPUs (Intel Xeon).", "r²SCAN+rVV10 relaxation, 2 runs (12 atoms): 16 s (120 k-points, 2 steps) and 22 s (81 k-points, 9 steps) on 16 vCPUs (Intel Xeon).", "r²SCAN+rVV10 single point with band energies, 2 runs (12 atoms, 81 k-points): 9 s (bands at 32 k-points) and 15 s (bands at 132 k-points) on 16 vCPUs (Intel Xeon).", "r²SCAN+rVV10+SOC single point with band energies (12 atoms, 40 k-points, bands at 12 k-points): 14 s on 16 vCPUs (Intel Xeon).", "Together these used 30 vCPU-minutes."]}}